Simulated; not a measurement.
{"formula": "CaLa2HfAs4", "space_group": "P2/m", "property": "Bader charges", "method": {"name": "r²SCAN+rVV10, with Bader's analysis of the density", "program": "our DFT code", "known_error": "In our tests on over 100 crystals, our DFT code's and VASP's mean charges of an element differed by 0.01 e in the median, and by about 0.3 e at most, in perchlorates, where our DFT code's match a calculation with all the electrons."}, "notes": ["A Bader charge is not an oxidation state: in a salt it's usually smaller, and in an alloy it also counts how the atoms share the space.", "Our own script averages the atoms' charges, and gives any maximum of the density on a bond between two like atoms of a non-metal or metalloid to those atoms.", "Electrons between the atoms, as in an electride, count as an atom's unless the density has a maximum there.", "The values leave out spin–orbit coupling."], "structure": {"cell": {"a": 7.159, "b": 4.17, "c": 7.276, "beta": 109.19}, "sites": [["Ca", "1a", 0, 0, 0], ["La", "1e", 0.5, 0.5, 0], ["La", "1g", 0.5, 0, 0.5], ["Hf", "1f", 0, 0.5, 0.5], ["As", "2m", 0.2231, 0, 0.7293], ["As", "2n", 0.231, 0.5, 0.2599]], "relaxed_in": "r²SCAN+rVV10", "starting_structure": "a calculated one from the Alexandria database"}, "values": {"mean_charges_e": {"Ca": 1.4, "La": 1.63, "Hf": 1.87, "As": -1.63}, "mean_basin_volumes_Å3": {"Ca": 13.4, "La": 22.4, "Hf": 15.4, "As": 32.9}}, "ground_state": {"method": "r²SCAN+rVV10", "program": "our DFT code", "energy_above_hull_meV_per_atom": 76, "magnetic_order": "none"}, "run_times": {"this_property": ["Our DFT code, r²SCAN+rVV10 single point with Bader charges (8 atoms, 420 k-points): 19 s on 16 vCPUs (AMD EPYC)."]}}